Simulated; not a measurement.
{"formula": "LaHf2Sn", "space_group": "Cmcm", "property": "relaxed structure and formation energy", "method": {"name": "r²SCAN", "program": "dft", "known_error": "On alloys and other crystals with few anions or none in our tests, it missed measured formation enthalpies by 0.05 eV per atom and volumes by 1.5% on average. Its competing phases and elements may have used any of our builds. Put on one zero, their energies agreed within 0.13 meV per atom in nine of ten, but about one magnetic run in fifty ended in another state."}, "notes": ["A learned potential took the relaxation's first steps, and DFT finished it. No distortion of lower symmetry was looked for, except any that an order of spins or orbitals brings, so the crystal may be unstable against one.", "The values with spin–orbit coupling rest on a further run, with no atom moved and the spins started along c. All the others leave it out.", "The hull is built from a list of measured and predicted phases of these elements, in the same method. Most of those were relaxed by a learned potential and then loosely by DFT, which in a few left the potential's cell as it was.", "In our tests the cohesive energies of 22 transition metals missed by 0.4 eV per atom on average, and a compound carries its elements' errors in proportion.", "The states at the Fermi level are averaged over about 0.1 eV.", "A label such as Hf1 counts that element's sites, in the structure's order.", "The formation energy is relative to double hcp La, hcp Hf and grey Sn.", "Our list of phases has no other structure of this formula, so none was compared.", "r²SCAN puts grey tin, the reference for Sn, about 0.1 eV per atom too far below white tin, the metal (against the real difference in Mehl et al., arXiv:2010.07168). So a metal's formation energy can be about 0.1 eV too high for each Sn atom, as our fit to measured intermetallics also finds, with a wide scatter. That changes its energy above the hull only where elemental Sn is a competing phase.", "r²SCAN can give a metal moments that are too large, or that the real one lacks, and can choose the wrong order."], "caution": "Some of these results are doubtful; see the notes after them.", "values": {"formation_energy_eV_per_atom": -0.502, "energy_above_hull_meV_per_atom": 0, "cohesive_energy_eV_per_atom": 5.48, "band_gap_eV": 0.0, "states_at_fermi_level_per_eV_per_atom": 0.54, "unenhanced_sommerfeld_coefficient_mJ_per_K2_per_mol_of_atoms": 1.28, "density_g_per_cm3": 9.3, "volume_Å3_per_atom": 27.45, "magnetic_order": "antiferromagnetic", "kind_of_order_is_decided_in_this_method": false, "net_moment_μB_per_formula_unit": 0.0, "formation_energy_with_spin_orbit_eV_per_atom": -0.504, "band_gap_with_spin_orbit_eV": 0.0, "states_at_fermi_level_with_spin_orbit_per_eV_per_atom": 0.54, "dimensions_of_bonding": 3, "is_polar": false, "nearest_neighbours_Å": {"Hf–Hf": 3.05, "Hf–Sn": 3.13, "La–Sn": 3.31}, "neighbours": {"La": "5 Sn (4 at 3.31 and 1 at 3.51 Å), 4 Hf (2 at 3.87 and 2 at 3.88 Å) and 4 La at 4.06 Å", "Hf1": "8 Hf (2 at 3.06, 2 at 3.07 and 4 at 3.16 Å), 2 Sn at 3.13 Å and 2 La at 3.87 Å", "Hf2": "8 Hf (2 at 3.05, 2 at 3.06 and 4 at 3.16 Å), 2 Sn at 3.15 Å and 2 La at 3.88 Å [cuboctahedron]", "Sn": "4 Hf (2 at 3.13 and 2 at 3.15 Å) and 5 La (4 at 3.31 and 1 at 3.51 Å)"}, "lowest_mixture_of_other_formulas": [{"formula": "La4Sn3", "space_group": "I-43d", "share_of_atoms": 0.438, "formation_energy_eV_per_atom": -0.931, "structure_is_by_analogy": true}, {"formula": "Hf", "share_of_atoms": 0.396}, {"formula": "Hf5Sn3", "space_group": "P6_3/mcm", "share_of_atoms": 0.167, "formation_energy_eV_per_atom": -0.433, "structure_is_from": "the Materials Project"}], "energy_above_that_mixture_meV_per_atom": -23}, "structure": {"cell": {"a": 4.476, "b": 21.922, "c": 4.475}, "sites": [["La", "4c", 0, 0.1919, 0.25], ["Hf", "4c", 0, 0.5481, 0.25], ["Hf", "4c", 0, 0.9529, 0.25], ["Sn", "4c", 0, 0.352, 0.25]], "relaxed_in": "r²SCAN", "before_relaxation": {"source": "a guess, made by putting other elements into another crystal's structure, and relaxing or resizing it with learned potentials", "space_group": "Cmcm", "cell": {"a": 4.517, "b": 21.557, "c": 4.512}, "sites": [["La", "4c", 0, 0.1895, 0.25], ["Hf", "4c", 0, 0.5489, 0.25], ["Hf", "4c", 0, 0.9534, 0.25], ["Sn", "4c", 0, 0.3506, 0.25]]}}, "notes_on_the_results": {"notes": ["The relaxed crystal is itself among the listed phases, one built by analogy with a form of HoHf₂Sn.", "The magnetic order is undecided, since the lowest states are too close to rank with confidence."]}, "run_times": {"relaxation_and_ground_state": ["The learned potential PET-MAD, first guess at the structure, which DFT may not use (8 atoms): 13 s on 4 vCPUs (AMD EPYC).", "r²SCAN single point, 7 runs (8 atoms): from 12 s (144 k-points, light settings) to 42 s (144 k-points, spin-polarised, light settings) on 4 vCPUs (AMD EPYC), summing to 2.8 min.", "r²SCAN single point, 9 runs (spin-polarised): from 19 s (8 atoms, 432 k-points) to 87 s (32 atoms, 48 k-points, light settings) on 16 vCPUs (AMD EPYC), summing to 5.6 min.", "r²SCAN relaxation (8 atoms, 160 k-points, spin-polarised, 6 steps): 24 s on 16 vCPUs (AMD EPYC).", "r²SCAN single point with band energies (16 atoms, 216 k-points, bands at 129 k-points, spin-polarised): 86 s on 16 vCPUs (AMD EPYC).", "r²SCAN single point with density of states (16 atoms, 50 k-points, 400-point k-mesh for the density of states, spin-polarised): 42 s on 16 vCPUs (AMD EPYC).", "r²SCAN+SOC single point with density of states (16 atoms, 50 k-points, 400-point k-mesh for the density of states): 2.7 min on 16 vCPUs (AMD EPYC).", "Together these used 3.1 vCPU-hours."]}}